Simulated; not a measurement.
{"formula": "LaNi4P2", "space_group": "P4_2/mnm", "property": "electric field gradients and quadrupole couplings", "method": {"name": "r²SCAN", "program": "our DFT code", "known_error": "In our tests on 74 crystals, 83 quadrupole couplings of various elements lay typically 10% from the measured ones, and within 25% four times in five, though small ones can be far off."}, "notes": ["The gradients are for atoms at rest. Vzz is the tensor's principal value of largest size. A coupling is the size of eQVzz/h, for the isotope's tabulated quadrupole moment Q (Stone, IAEA, INDC(NDS)-0833, 2021).", "The gradient at Ni is less sure than the known error says. In our repeats of gradients over 0.3 × 10²¹ V/m² that passed our other checks, our DFT code's and VASP's sizes differed by over a quarter at 17 of 48 sites of Ni and 12 of 44 of Ir, against 4% of all others."], "caution": "Some of these results are doubtful; see the notes after them.", "values": {"sites": {"La": {"Vzz_1e21_V_per_m2": 8.68, "asymmetry": 0.74, "Vzz_axis": "along c", "isotope": "139La", "quadrupole_coupling_size_MHz": 43.2, "highest_NQR_line_MHz": 8.72}, "Ni": {"Vzz_1e21_V_per_m2": -2.74, "asymmetry": 0.39, "isotope": "61Ni", "quadrupole_coupling_size_MHz": 10.7, "highest_NQR_line_MHz": 5.5}, "P": {"Vzz_1e21_V_per_m2": -3.89, "asymmetry": 0.97}}}, "structure": {"cell": {"a": 7.33, "c": 3.568}, "sites": [["La", "2a", 0, 0, 0], ["Ni", "8i", 0.1577, 0.587, 0], ["P", "4f", 0.2774, 0.2774, 0]], "relaxed_in": "r²SCAN", "starting_structure": "a calculated one from the Alexandria database"}, "ground_state": {"method": "r²SCAN", "program": "our DFT code", "energy_above_hull_meV_per_atom": 95, "magnetic_order": "none"}, "notes_on_the_results": {"notes": ["At Ni and P, a coarser mesh of k-points may change the gradient by up to a quarter, or by 0.04 × 10²¹ V/m² where it is small.", "Where the asymmetry is near 1, Vzz's sign and axis say little."]}, "run_times": {"this_property": ["Our DFT code, r²SCAN single point with electric field gradients (14 atoms, 980 k-points): 19 s on 16 vCPUs (Intel Xeon).", "Our DFT code, r²SCAN single point with electric field gradients (14 atoms, 448 k-points): 55 s on 4 vCPUs (Intel Xeon).", "Together these used 8.7 vCPU-minutes."]}}